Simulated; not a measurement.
{"formula": "Zr2Mo3Cr", "space_group": "R-3m", "property": "Bader charges", "method": {"name": "r²SCAN, with Bader's analysis of the density", "program": "our DFT code", "known_error": "In our tests on over 100 crystals, our DFT code's and VASP's mean charges of an element differed by 0.01 e in the median, and by about 0.3 e at most, in perchlorates, where our DFT code's match a calculation with all the electrons."}, "notes": ["A Bader charge is not an oxidation state: in a salt it's usually smaller, and in an alloy it also counts how the atoms share the space.", "Our own script averages the atoms' charges, and gives any maximum of the density on a bond between two like atoms of a non-metal or metalloid to those atoms.", "Electrons between the atoms, as in an electride, count as an atom's unless the density has a maximum there.", "The remaining notes are on the crystal's structure and ground state.", "r²SCAN puts the magnetic metals Cr, Fe and Co too low in energy beside many of their compounds, so one that has been made can seem unstable, most of all where that element is among its competing phases.", "r²SCAN can give a metal moments that are too large, or that the real one lacks, and can choose the wrong order."], "values": {"mean_charges_e": {"Zr": 1.36, "Mo": -0.86, "Cr": -0.15}, "mean_basin_volumes_Å3": {"Zr": 15.1, "Mo": 20.4, "Cr": 15.0}}, "structure": {"cell": {"a": 5.25, "c": 13.356}, "sites": [["Zr", "6c", 0, 0, 0.3753], ["Mo", "9d", 0.5, 0, 0.5], ["Cr", "3a", 0, 0, 0]], "relaxed_in": "r²SCAN", "starting_structure": "a calculated one from the Alexandria database"}, "ground_state": {"method": "r²SCAN", "program": "our DFT code", "energy_above_hull_meV_per_atom": 35, "magnetic_order": "antiferromagnetic"}, "run_times": {"this_property": ["Our DFT code, r²SCAN single point with Bader charges (12 atoms, 500 k-points, spin-polarised): 26 s on 16 vCPUs (AMD EPYC)."]}}